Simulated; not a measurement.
{"formula": "Y2IrSn6", "space_group": "Cmmm", "property": "Mössbauer parameters", "of": {"nucleus": "119Sn"}, "method": {"name": "r²SCAN", "program": "dft", "known_error": "In our tests its isomer shifts missed 27 measured ones by 0.12 mm/s on average, and its splittings were typically a quarter off, and too large for tin(II)."}, "notes": ["The parameters are for atoms at rest. Velocities are for the γ ray of 23.87 keV. The splitting has the sign of eQVzz, for the excited level's tabulated quadrupole moment Q of −132 mb (Stone, IAEA, INDC(NDS)-0833, 2021). A site's number counts its element's sites in the structure's order.", "The isomer shift is against CaSnO₃ or SnO₂, from the density at the nucleus by a straight line that is fitted to the measured shifts of 27 sites. How well it ranks similar crystals hasn't been tested.", "Spin–orbit coupling is left out, which can move the gradients at and beside Ir and Sn. In our tests it moved some heavy elements' by next to nothing, and Bi's in Bi₂Se₃ by over half.", "Where the asymmetry is near 1, the signs and Vzz's axis say little.", "The remaining notes are on the crystal's structure and ground state.", "r²SCAN puts grey tin, the reference for Sn, about 0.1 eV per atom too far below white tin, the metal (against the real difference in Mehl et al., arXiv:2010.07168). So a metal's formation energy can be about 0.1 eV too high for each Sn atom, as our fit to measured intermetallics also finds, with a wide scatter. That changes its energy above the hull only where elemental Sn is a competing phase."], "structure": {"cell": {"a": 4.346, "b": 23.226, "c": 4.45}, "sites": [["Y", "4i", 0, 0.1774, 0], ["Ir", "2c", 0.5, 0, 0.5], ["Sn", "4i", 0, 0.4305, 0], ["Sn", "4j", 0, 0.0714, 0.5], ["Sn", "4j", 0, 0.2928, 0.5]], "relaxed_in": "r²SCAN", "starting_structure": "a calculated one, made by putting other elements into a structure from the Materials Project or the Crystallography Open Database and relaxing it with the learned potential PET-OMat"}, "values": {"sites": {"Sn1": {"isomer_shift_mm_per_s": 1.98, "quadrupole_splitting_mm_per_s": -1.14, "Vzz_1e21_V_per_m2": 13.0, "asymmetry": 0.6, "Vzz_axis": "along a"}, "Sn2": {"isomer_shift_mm_per_s": 2.0, "quadrupole_splitting_mm_per_s": -1.14, "Vzz_1e21_V_per_m2": 12.9, "asymmetry": 0.64, "Vzz_axis": "along c"}, "Sn3": {"isomer_shift_mm_per_s": 2.11, "quadrupole_splitting_mm_per_s": 1.44, "Vzz_1e21_V_per_m2": -15.8, "asymmetry": 0.81, "Vzz_axis": "along c"}}, "mean_isomer_shift_mm_per_s": 2.03}, "ground_state": {"method": "r²SCAN", "program": "dft", "energy_above_hull_meV_per_atom": 46, "magnetic_order": "none"}, "notes_on_the_results": {"notes": ["By Löwdin's projections, Sn1's valence shell holds 1.41 s and 2.61 p electrons, of which the p orbital along the axis of Vzz holds 0.79 electrons, and the two across it 0.91 each on average; Sn2's valence shell holds 1.42 s and 2.58 p electrons, of which the p orbital along the axis of Vzz holds 0.78 electrons, and the two across it 0.90 each on average; Sn3's valence shell holds 1.42 s and 2.85 p electrons, of which the p orbital along the axis of Vzz holds 1.11 electrons, and the two across it 0.87 each on average. These counts move charge from anions to cations, so they compare only between sites with like neighbours, and to about 0.03 electron. In our tests such counts followed large changes of a gradient, but not always those of about 10%. In a few test crystals an s electron was worth about +3.6 mm/s of shift, and a p electron −0.4."]}, "run_times": {"this_property": ["r²SCAN single point with electric field gradients, 2 runs (9 atoms): 15 s (800 k-points) and 24 s (1,760 k-points) on 16 vCPUs (AMD EPYC).", "r²SCAN single point (9 atoms, 480 k-points): 67 s on 4 vCPUs (Intel Xeon).", "Together these used 15 vCPU-minutes."]}}